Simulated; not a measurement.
{"formula": "Sn2P2Se6", "space_group": "P2_1/c", "property": "lattice thermal conductivity", "of": {"temperature_K": 300}, "method": {"name": "the phonons' Boltzmann equation with three-phonon, four-phonon and isotope scattering, and wave-like tunnelling between branches, on forces from r²SCAN+rVV10", "program": "The DFT code, phono3py 4.13 and FourPhonon 1.3, with our own scripts for the force constants", "known_error": "In our test of r²SCAN near 300 K on 7 crystals with such strongly damped phonons, it was typically a factor of 1.4 from the measured value, and mostly too low."}, "notes": ["The conductivity is a mean over directions, for the perfect lattice as it is at 0 K, whether or not that survives to this temperature.", "The force constants were fitted to the forces in 70 randomly displaced supercells, with Born charges found by perturbation theory with r²SCAN.", "The strongest bonds set the cubic forces' share, which says little of a loosely held atom.", "The carriers' medians are weighted by the heat that each mode carries, and that of the free path needn't be the product of the other two. These medians follow whichever modes still carry the heat, so more scattering can raise them.", "Branches are counted from the lowest at each wavevector.", "The phonons' mesh has 315 wavevectors, and a listed mode's share of the heat is that of all its equivalent wavevectors together. The modes nearest Γ also stand for the longer waves that the mesh misses, so their shares, and those of the lowest frequencies, depend on the mesh. The four-phonon rates are sampled at random, so the lifetime and share of a mode that is scattered mostly that way can be far off.", "Tunnelling between branches is in the conductivity, and is left out of the shares of the heat and of the medians.", "An element's sites are numbered in the order in which the structure lists them.", "Wavevectors q are in the reciprocal axes of the conventional cell.", "The values leave out spin–orbit coupling.", "The remaining notes are on the crystal's structure and ground state.", "The gap in r²SCAN+rVV10 is typically 20 to 30% too narrow, by our tests."], "caution": "Some of these results are doubtful; see the notes after them.", "structure": {"cell": {"a": 6.852, "b": 7.673, "c": 11.909, "beta": 124.36}, "sites": [["Sn", "4e", 0.2482, 0.128, 0.2891], ["P", "4e", 0.1224, 0.6062, 0.0673], ["Se", "4e", 0.1048, 0.1881, 0.9412], ["Se", "4e", 0.2912, 0.6985, 0.9646], ["Se", "4e", 0.3783, 0.0065, 0.7669]], "relaxed_in": "r²SCAN+rVV10", "starting_structure": "a measured one from the Crystallography Open Database"}, "values": {"conductivity_W_per_m_K": 0.48, "conductivity_by_axis_W_per_m_K": {"a": 0.58, "b": 0.41, "c": 0.5}, "principal_conductivities_W_per_m_K": [0.41, 0.45, 0.58], "isotopically_pure_conductivity_W_per_m_K": 0.48, "conductivity_in_100_nm_grains_W_per_m_K": 0.42, "conductivity_by_axis_within_one_100_nm_grain_W_per_m_K": {"a": 0.51, "b": 0.35, "c": 0.44}, "frequency_below_which_heat_is_carried_in_100_nm_grains_cm-1": {"50%": 25, "90%": 83}, "percent_of_heat_by_the_lowest_three_branches_in_100_nm_grains": 73, "lattice_thermal_diffusivity_mm2_per_s": 0.32, "isochoric_heat_capacity_MJ_per_m3_K": 1.48, "heat_carriers": {"median_free_path_nm": 15, "median_speed_km_per_s": 1.7, "median_lifetime_ps": 7.7, "percent_of_heat_capacity_that_carries_half_the_heat": 0.35}, "frequency_below_which_heat_is_carried_cm-1": {"50%": 22, "90%": 73}, "percent_of_heat_by_frequency_cm-1": {"0 to 20": 44, "20 to 40": 37, "40 to 60": 7, "60 to 80": 4, "80 to 100": 3, "100 to 120": 2, "over 120": 4}, "percent_of_heat_by_branch": {"1": 34, "2": 22, "3": 22, "4": 2, "5": 2, "6": 1, "7 to 60": 17}, "modes_that_carry_the_most_heat": [{"branch": 1, "at": "q = (1/9, 1/7, −1/5)", "equivalent_wavevectors": 4, "frequency_cm-1": 13, "speed_km_per_s": 1.8, "lifetime_ps": 28, "percent_of_heat": 4.4}, {"branch": 1, "at": "q = (0, 0, 1/5)", "equivalent_wavevectors": 2, "frequency_cm-1": 13, "speed_km_per_s": 2.3, "lifetime_ps": 25, "percent_of_heat": 4.0}, {"branch": 3, "at": "q = (0, 1/7, 0)", "equivalent_wavevectors": 2, "frequency_cm-1": 16, "speed_km_per_s": 2.5, "lifetime_ps": 19, "percent_of_heat": 3.6}, {"branch": 3, "at": "q = (1/9, 1/7, 0)", "equivalent_wavevectors": 4, "frequency_cm-1": 26, "speed_km_per_s": 2.7, "lifetime_ps": 8.7, "percent_of_heat": 3.1}, {"branch": 1, "at": "q = (1/9, 0, 0)", "equivalent_wavevectors": 2, "frequency_cm-1": 11, "speed_km_per_s": 1.7, "lifetime_ps": 38, "percent_of_heat": 3.1}, {"branch": 3, "at": "q = (0, 0, 1/5)", "equivalent_wavevectors": 2, "frequency_cm-1": 19, "speed_km_per_s": 2.7, "lifetime_ps": 13, "percent_of_heat": 2.7}, {"branch": 3, "at": "q = (1/9, 0, −1/5)", "equivalent_wavevectors": 2, "frequency_cm-1": 22, "speed_km_per_s": 3.3, "lifetime_ps": 8.8, "percent_of_heat": 2.6}, {"branch": 1, "at": "q = (0, 1/7, 0)", "equivalent_wavevectors": 2, "frequency_cm-1": 11, "speed_km_per_s": 1.7, "lifetime_ps": 30, "percent_of_heat": 2.6}], "heat_capacity_weighted_anharmonic_linewidth_percent_of_frequency": 6.2, "cubic_forces_at_classical_thermal_displacements_percent_of_harmonic": 18, "four_phonon_percent_of_heat_carrying_phonons_scattering": 17, "tunnelling_percent_of_conductivity": 34}, "ground_state": {"method": "r²SCAN+rVV10", "program": "dft", "energy_above_hull_meV_per_atom": 12, "magnetic_order": "none"}, "notes_on_the_results": {"notes": ["The direction of the lowest principal value lies along b.", "The conductivity would be 15% higher without four-phonon scattering, and unchanged in the relaxation-time approximation.", "Our own correction for the longest sound waves, which phono3py's mesh samples poorly, gives 13% of the conductivity.", "The grains' walls are taken to scatter every phonon. The conductivity in grains includes 0.16 W/(m K) of tunnelling, which was calculated again with the walls' scattering added to the modes' widths. The values by axis within one grain include tunnelling.", "Tunnelling isn't calculated again for the mean values without four-phonon scattering and with one isotope of each element, but is held at 0.16 W/(m K).", "By the fitted force constants, the lowest optical mode at Γ is 38 cm⁻¹, moving the atoms mostly along b, with 84% of its kinetic energy on Sn and 16% on Se; and the lowest mode of the waves that double the cell, at q = (0, 1/2, 1/2), is 26 cm⁻¹, with 54% of its kinetic energy on Sn and 40% on Se (15% on Se2 and 13% on Se1). Under 40 cm⁻¹ the fit can be off by tens of cm⁻¹, and can hide a weak instability. A mode can be low because its atoms are heavy, so these shares needn't show which atom is held most loosely.", "At 300 K its phonons are strongly damped. Heat then also shifts their frequencies, which is left out, and can change the value by a third or more.", "A separate calculation of its harmonic spectrum, by frozen waves, found no imaginary mode at its own wavevectors."]}, "run_times": {"this_property": ["Drawing of randomly displaced supercells: 2 s on 4 vCPUs (Intel Xeon).", "r²SCAN+rVV10 single point, 28 runs: from 17 s (60 atoms, 4 k-points) to 83 s (100 atoms, 9 k-points) on 16 vCPUs, summing to 18 min.", "r²SCAN+rVV10 single point, 43 runs: from 38 s (80 atoms, 3 k-points) to 4.8 min (100 atoms, 4 k-points) on 4 vCPUs, summing to 79 min.", "r²SCAN+rVV10 single point, 3 runs (100 atoms, 4 k-points): 3 to 4 s each on one H100 GPU, summing to 10 s.", "r²SCAN DFPT permittivity and Born charges with their ground state (20 atoms, 36 k-points, further k-points of its own for the field's response): 3.1 min on 16 vCPUs (AMD EPYC).", "phono3py and FourPhonon, phonon Boltzmann transport with three-phonon scattering and randomly sampled four-phonon processes, after a fit of force constants to given forces (20 atoms, 315 three-phonon q-points): 5.6 min on 16 vCPUs (AMD EPYC).", "Together these used 13 vCPU-hours and 10 s of an H100."]}}